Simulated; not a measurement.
{"formula": "Mn5SiC", "space_group": "Cmcm", "property": "a calculation that gave no result", "of": {"calculation": "magnetocrystalline anisotropy", "settings": {"functional": "r2SCAN", "self-consistent": false}}, "method": {"name": "magnetocrystalline anisotropy, for the crystal as relaxed in r²SCAN", "program": "dft"}, "notes": ["The remaining notes are on the crystal's structure and ground state.", "r²SCAN can give a metal moments that are too large, or that the real one lacks, and can choose the wrong order.", "r²SCAN's large moments on Mn made several metals' volumes over 5% too large in our tests."], "structure": {"cell": {"a": 10.192, "b": 8.13, "c": 7.548}, "sites": [["Mn", "4c", 0, 0.0425, 0.25], ["Mn", "4c", 0, 0.6364, 0.25], ["Mn", "8e", 0.3767, 0, 0], ["Mn", "8g", 0.1244, 0.3197, 0.25], ["Mn", "16h", 0.1475, 0.1628, 0.5595], ["Si", "8g", 0.2487, 0.0785, 0.25], ["C", "8f", 0, 0.3124, 0.0436]], "relaxed_in": "r²SCAN", "starting_structure": "a measured one from the Crystallography Open Database"}, "ground_state": {"method": "r²SCAN", "program": "dft", "energy_above_hull_meV_per_atom": 15, "magnetic_order": "ferrimagnetic"}, "notes_on_the_results": {"notes": ["The anisotropy is not settled, since the spins' response to spin–orbit coupling comes out unstable. An unstable response may be the method's fault, or the calculated collinear order may be no minimum.", "The remaining notes are on the crystal's structure and ground state.", "The crystal's relaxation began in space group Cmc2_1 with 28 atoms in the primitive cell, and ended within 0.03 Å of the higher symmetry of space group Cmcm."]}, "run_times": {"this_calculation": ["r²SCAN single point with force-theorem magnetic anisotropy, stopped by an error, 2 runs (28 atoms, 180 k-points, spin-polarised): 2.9 to 3.4 min each on 16 vCPUs (AMD EPYC).", "r²SCAN single point with force-theorem magnetic anisotropy, stopped by an error (28 atoms, 180 k-points, spin-polarised): 5.4 min on 32 vCPUs (AMD EPYC).", "Together these used 4.6 vCPU-hours."]}}